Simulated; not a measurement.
{"fragment": "CoH(PF2)", "formula": "CoPHF2", "face": "CoAl(110)", "about": "Part of a network of reactions for the thermal atomic layer deposition of CoAl on itself. The slab was cut from the crystal at rev-vdW-DF2's lattice (a = 2.839 Å), and is 6.2 Å thick, with its lowest 50% of atoms held and Al and Co outermost. It's the face that NiAl and RhAl have lowest in rev-vdW-DF2, and its surface energy is 5% above that of CoAl's own lowest, (210), at the middle of the film's range of chemical potentials. In rev-vdW-DF2's tests of this slab with Cl, CO and an adatom, a finer k-mesh than the energies' moved an energy of adsorption by up to 0.02 eV (0.8%), a wider cell (where the site was the same) by 0.006 eV (0.3%), and more held layers by 0.04 eV (1.9%), where the percentages are of those energies' mean size. The clean slab has no moment in rev-vdW-DF2, but r²SCAN+rVV10 has a magnetic state that is 41 meV an atom lower, which isn't used.", "method": "Plane-wave PAW DFT. rev-vdW-DF2 made the structures and vibrations, from starts that learned potentials proposed, and r²SCAN+rVV10, optB88-vdW and RPBE are single points on those structures. optB88-vdW is close kin to rev-vdW-DF2, so their agreement shows little, and RPBE has no dispersion, so it binds large fragments too weakly. A star marks what is adsorbed. Each fragment is alone in its cell on a clean face, where a film that grows is crowded and rough. Energies are electronic, with no zero-point energy unless they say so. The slab is Al32Co32, with its lowest 32 atoms held, in a cell of 0.91 nm² by 22.5 Å, with a dipole correction. Its k-mesh is 2×2 shifted for structures and 3×3 shifted for energies, which are extrapolated from a Gaussian smearing of 0.2 eV. Each energy had a search for lower electronic states. rev-vdW-DF2's also tested for a magnet, and the other methods have spin only where it found one. Free molecules and solids were relaxed in rev-vdW-DF2 too, in cells and meshes of their own, and each method has one cutoff for them and the slab. Atoms count as bonded within 1.22 times the sum of their covalent radii plus 0.1 Å, and hollows of different stacking aren't told apart. Wavenumbers are with the slab held still, so by the reduced mass the stretch of a bond to one of its atoms is too low, by up to about half where that atom is much the lighter.", "search": "The learned potential PET-MAD relaxed 112 starts, which were made by docking it at random sites. It then tried 64 changes to the lowest. Another learned potential relaxed 144 more starts. DFT relaxed 5 of the proposed structures.", "known_errors": ["Against 9 binding energies of H, O and small molecules on Ru, Rh and Ir, derived from measurements, the mean absolute error was 0.33 eV (29% of the mean size) in rev-vdW-DF2, 0.49 (43%) in r²SCAN+rVV10, 0.33 (29%) in optB88-vdW and 0.29 (25%) in RPBE. In rev-vdW-DF2, all of them were too strong. RPBE's error is mostly that of NH₃ and two alkanes, which it binds too weakly or not at all. In rev-vdW-DF2, 7 differences between them of over 0.2 eV (0.61 on average) were 25% off, and 100% had the right sign. So rev-vdW-DF2 missed our pass mark (0.2 eV and 25%, with differences under 50% off and 85% right in sign). Trends between faces are barely tested. No measured case had a halogen, a precursor or a large ligand, or was on Mo or a compound.", "In all 26 whole reactions that were checked against tabulated enthalpies (of metal halides, carbonyls and RuO₄), all four methods put the way from the gaseous precursor to the film too far uphill, by a mean 1.6 to 1.9 eV a molecule (47% to 57% of the mean size). Their spread doesn't show this error, and how it's shared among the steps is unknown.", "A random 75 early fragments were searched again, about three times as hard and from another seed. In rev-vdW-DF2 that found a state over 0.1 eV lower (3% of a mean formation energy) in 6 of them, by at most 0.8 eV. The larger ones among them had had about 50 to 65 starts on PET-MAD, where later ones have 112."], "first_starts_that_became_something_else_on_PET-MAD": {"CoH(PF)* + F*": 23, "Co(PF2)* + H*": 4, "Co(PF)* + F* + H*": 4, "CoHP* + 2 F*": 3, "others": 4}, "formation_energy_eV": {"reaction": "Co(solid) + 2 HF(g) + PH3(g) → CoH(PF2)* + 2 H2(g)", "rev-vdW-DF2": -2.03, "optB88-vdW": -2.06, "RPBE": -1.29, "range": "0.77 eV, 43% of their mean size (0.03 eV without RPBE)", "signs": "agree"}, "in_rev-vdW-DF2": {"bonded": "Co to 2 Al and 2 Co; P to 2 Al and 2 Co; H to 1 Co", "bonds_to_the_slab_Å": {"Co1–Al(s)": [2.26, 2.34], "Co1–Co(s)": [2.52, 2.62], "P3–Co(s)": [2.15, 2.39], "P3–Al(s)": [2.64, 2.94], "H5–Co(s)": [1.62]}, "own_bonds_Å": {"Co1–P3": 2.19, "F2–P3": 1.64, "P3–F4": 1.65, "Co1–H5": 1.69}, "bader_charge_e": -1.19, "bader_charges_e": {"Co1": -0.43, "F2": -0.81, "P3": 1.13, "F4": -0.79, "H5": -0.29}, "work_function_eV": {"clean": 5.0, "with_it": 5.32}, "d_band_centre_of_the_bonded_atoms_when_clean_eV": -0.72, "moment_of_the_cell_μB": 1.22, "largest_move_of_a_slab_atom_Å": 0.28, "wavenumbers_cm-1": "65 83 99 143 173 195 212 237 333 384 401 656 699 1114 1338", "poses_and_their_eV_above_it_on_the_structures_mesh": [["Co to 2 Al and 2 Co; P to 2 Al and 2 Co; H to 1 Co", 0.0], ["Co to 2 Al and 1 Co; P to 2 Al and 2 Co; H to 1 Co", 0.09], ["Co to 2 Al and 2 Co; P to 1 Co; H to 1 Co", 0.13]], "structure_Å": "Co1 0.00 0.00 1.55; F2 -3.06 0.75 2.63; P3 -2.17 -0.25 1.69; F4 -2.07 -1.37 2.88; H5 1.53 -0.71 1.50; Al(s) -0.65 -1.24 -0.23; Al(s) 0.98 1.34 -0.10; Co(s) 1.79 -1.03 -0.07; Co(s) -1.49 1.19 -0.10; Al(s) -4.00 1.29 -0.03; Co(s) -3.12 -1.00 -0.09"}, "doubts": ["Some of these results are doubtful; see the notes after them."], "notes_on_the_results": {"doubts": ["It has a moment, but r²SCAN+rVV10 would make the whole slab a magnet. So that method ran without spin, and its energy includes rev-vdW-DF2's change with spin, of -0.07 eV.", "The solid metal has r²SCAN+rVV10's own change with spin, which is larger than rev-vdW-DF2's. So no energy against it is given in that method where the surface takes rev-vdW-DF2's.", "In DFT 1 of its 5 starts didn't stay whole, and the lowest of those became Co(PF2)* + H*, so this minimum may be a high and short-lived one, whose energy is no guide to how strongly the face binds it."]}, "run_times": ["a search for a fragment's poses with the learned potential PET-MAD (69 atoms): 938 s on 16 vCPUs (Intel Xeon).", "relaxations with a learned potential, and not DFT (69 atoms): 34 s on one shared H100.", "rev-vdW-DF2 relaxation of a slab, 6 runs (64 to 69 atoms): 17 to 1,565 s each on 16 vCPUs (AMD EPYC, Intel Xeon).", "rev-vdW-DF2 single point on a slab, with a search for lower electronic states, 5 runs (64 to 69 atoms): 11 to 672 s each on 16 vCPUs (AMD EPYC, Intel Xeon).", "r²SCAN+rVV10 single point on a slab, with a search for lower electronic states, 2 runs (64 to 69 atoms): 62 to 254 s each on 16 vCPUs (AMD EPYC, Intel Xeon).", "optB88-vdW single point on a slab, with a search for lower electronic states, 2 runs (64 to 69 atoms): 23 to 1,254 s each on 16 vCPUs (AMD EPYC, Intel Xeon).", "RPBE single point on a slab, with a search for lower electronic states, 2 runs (64 to 69 atoms): 15 to 1,265 s each on 16 vCPUs (AMD EPYC, Intel Xeon).", "rev-vdW-DF2 force constants of an adsorbate by finite differences in the DFT code (69 atoms): 643 s on 16 vCPUs (AMD EPYC)."]}